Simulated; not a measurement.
{"formula": "BaPtSeO6", "space_group": "P312", "property": "elastic stiffness", "method": {"name": "r²SCAN, from the stresses under strains of about 1% with the atoms relaxed, at 0 K", "program": "dft", "known_error": "In our tests of r²SCAN on semiconductors and insulators without moments, the bulk modulus was typically 6% from the measured one (167 crystals), and the shear modulus 4%, mostly too high (57)."}, "notes": ["The constants are the independent ones, in Voigt's notation, with x along a and y in the plane of a and b.", "The first three moduli are a polycrystal's, as Hill's means of Reuss's and Voigt's bounds, and they give the sound speeds and the Debye temperature. The hydrostatic bulk modulus is a single crystal's, in the limit of zero pressure. The minimum conductivity is Cahill's estimate of what vibrations alone would carry in the same solid fully disordered, at high temperature, and isn't the crystal's.", "An elastically stable crystal can still have unstable vibrations.", "The values leave out spin–orbit coupling.", "The remaining notes are on the crystal's structure and ground state.", "In our tests on compounds of Rh, Ir, Pd, Pt or Au with oxygen or a halogen, the gap in r²SCAN was typically 30 to 50% narrower than HSE06's, which may itself be too wide.", "With spin–orbit coupling a gap in r²SCAN is usually too narrow, so it needn't be nearer the real one than the gap without."], "values": {"bulk_modulus_GPa": 112, "shear_modulus_GPa": 44.7, "young_modulus_GPa": 118, "poisson_ratio": 0.32, "elastically_stable": true, "elastic_constants_GPa": {"C11": 221, "C12": 117, "C13": 59.8, "C33": 142, "C44": 37.5, "C15": -15.5}, "density_g_per_cm3": 6.48, "hydrostatic_bulk_modulus_GPa": 107, "bulk_modulus_bounds_GPa": [107, 117], "shear_modulus_bounds_GPa": [40.9, 48.4], "universal_anisotropy_index": 1.0, "bulk_over_shear_modulus": 2.51, "young_moduli_along_x_y_z_GPa": [138, 138, 121], "linear_compressibilities_along_x_y_z_per_TPa": [2.01, 2.01, 5.36], "longitudinal_sound_speed_km_per_s": 5.15, "transverse_sound_speed_km_per_s": 2.63, "mean_sound_speed_km_per_s": 2.94, "debye_temperature_K": 360, "minimum_lattice_thermal_conductivity_W_per_m_K": 0.98}, "structure": {"cell": {"a": 5.087, "c": 5.807}, "sites": [["Ba", "1a", 0, 0, 0], ["Pt", "1d", "1/3", "2/3", 0.5], ["Se", "1f", "2/3", "1/3", 0.5], ["O", "6l", 0.3854, 0.027, 0.679]], "relaxed_in": "r²SCAN", "starting_structure": "a calculated one from the Alexandria database"}, "ground_state": {"method": "r²SCAN", "program": "dft", "energy_above_hull_meV_per_atom": 122, "magnetic_order": "none"}, "run_times": {"this_property": ["r²SCAN relaxation in a fixed cell for the elastic constants, 4 runs (9 atoms, 180 k-points, 5 steps): 9 to 15 s each on 16 vCPUs (AMD EPYC), summing to 49 s.", "r²SCAN relaxation in a fixed cell for the elastic constants (9 atoms, 180 k-points, 1 step): 10 s on 4 vCPUs (AMD EPYC).", "Together these used 14 vCPU-minutes."]}}